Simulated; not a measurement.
{"material": "VNi₂ on Ge(001)", "family": "metallic compounds on silicon and germanium", "design": {"semiconductor": "Ge", "face": "(001)", "contact": "VNi2"}, "name": "VNi₂ on Ge(001)", "semiconductor": "Ge", "semiconductor_face": "(001)", "contact": "VNi2", "contact_structure": "relaxed from COD 1523674", "contact_space_group": "Immm", "spin": "none, so any magnetic order is left out", "terminating_element": null, "segregated_element": null, "method": "Periodic cells of alternating semiconductor and contact, each with two interfaces and its own orientation of the contact, which takes the strain. The learned potential PET-MAD chose each cell's endings and arrangement. Our DFT code then relaxed all but the semiconductor's middle in r²SCAN (PAW, 480 eV). A barrier joins r²SCAN's Fermi level to the bulk's HSE06 band edges through the electrostatic potential in that middle, with spin–orbit coupling in the valence edge. It and the interface energy are means of the cell's two interfaces. The interface energy is against the bulk semiconductor and the strained contact, whose strain energy is the learned potential's, at the chemical potentials given, which are in the middle of any range that is left free, and against the pure element for any added atoms. That with no reservoir has each cell at the potentials that favour it least, of those that the two crystals allow. A relaxation has settled once its forces are under 0.12 eV/Å and the next step promises under 0.03 eV, or once they are under 0.35 eV/Å and two steps have gained under 0.03 eV.", "check_against_measurements": {"summary": "This method failed its comparison with measurements on such contacts. Against published barriers of 12 compound contacts on Si and Ge, half of them sputtered nitrides and most with one reading, it was 0.30 eV off (root mean square). The difference between two contacts was 0.36 eV off, which is worse than the 0.26 eV of predicting none, and had the right sign in only 7 of 18 pairs that differ by 0.2 eV or more. Three of the nitrides, including the worst miss, had an amorphous layer at the interface, which the calculation lacks, but it fails without them too. SiGe and interface energies are unchecked. So these values are this method's, and aren't known to be a real contact's.", "properties": {}}, "known_limit": "In the comparison with measurements, six of the seven contacts on Ge whose electron barriers were calculated under 0.35 eV measure 0.49 to 0.60 eV. So a low calculated electron barrier on Ge, or a high one for holes, is probably not a real contact's.", "notes": ["every interface is clean and at 0 K; the search lets the outer 3 to 4 Å of each crystal mix, which for a reactive metal can take up most or all of the contact, as that may be only 11 Å thick", "the search is short and can miss the lowest arrangement, and the barriers have no image lowering or band bending", "the k-mesh is shifted to leave out the zone's centre, so states at a band's very edge aren't sampled; a negative barrier means that the Fermi level lies in the band, and its size is rough", "VASP supplied the band edges' small steps from the k-mesh to the true extrema, and the spin–orbit shift"], "caution": "Some of these results are doubtful; see the notes after them.", "electron_barrier_eV": 0.56, "hole_barrier_eV": 0.09, "hse06_band_gap_eV": 0.65, "interface_energy_J_per_m2": 0.74, "interface_energy_with_no_reservoir_J_per_m2": 0.9, "values_are": "means over the cells", "cells_without_a_result": 0, "barrier_standard_error_eV": 0.07, "barrier_standard_error_is": "from these cells' scatter", "chemical_potentials_against_the_elements_eV": {"Ge": 0.0, "V": -0.34, "Ni": -0.17}, "cells": [{"contact_face": "(101)", "contact_strains_percent": [1.1, -2.7], "area_angstrom2": 96.6, "formula": "Ge98Ni84V35", "electron_barrier_eV": 0.54, "hole_barrier_eV": 0.12, "interface_energy_J_per_m2": 0.63, "k_mesh": [4, 2, 1], "largest_force_eV_per_angstrom": 0.037, "relaxation_settled": true, "thickest_mixed_layer_angstrom": 0.0, "contact_atoms": 119, "contact_atoms_over_3.6_angstrom_from_the_semiconductors": 63, "structure_from_the_learned_potential": {"lattice_angstrom": [[-8.027, 0.0, 0.0], [-4.013, -12.04, 0.0], [-3.07, 0.623, 36.171]], "species": ["Ni", "Ni", "Ni", "Ni", "Ni", "Ni", "Ni", "Ni", "Ni", "Ni", "Ni", "Ni", "Ni", "Ni", "V", "V", "V", "V", "V", "V", "V", "Ni", "Ni", "Ni", "Ni", "Ni", "Ni", "Ni", "Ni", "Ni", "Ni", "Ni", "Ni", "Ni", "Ni", "Ge", "Ge", "Ge", "Ge", "Ge", "Ge", "Ge", "Ge", "Ge", "Ge", "Ge", "Ge", "Ge", "Ge", "Ge", "Ge", "Ge", "Ge", "Ge", "Ge", "Ge", "Ge", "Ge", "Ge", "Ge", "Ge", "Ge", "Ge", "Ge", "Ge", "Ge", "Ge", "Ge", "Ge", "Ge", "Ge", "Ge", "Ge", "Ge", "Ge", "Ge", "Ge", "Ge", "Ge", "Ge", "Ge", "Ge", "Ge", "Ge", "Ge", "Ge", "Ge", "Ge", "Ge", "Ge", "Ge", "Ge", "Ge", "Ge", "Ge", "Ge", "Ge", "Ge", "Ge", "Ge", "Ge", "Ge", "Ge", "Ge", "Ge", "Ge", "Ge", "Ge", "Ge", "Ge", "Ge", "Ge", "Ge", "Ge", "Ge", "Ge", "Ge", "Ge", "Ge", "Ge", "Ge", "Ge", "Ge", "Ge", "Ge", "Ge", "Ge", "Ge", "Ge", "Ge", "Ge", "Ge", "Ge", "Ni", "Ni", "Ni", "Ni", "Ni", "Ni", "Ni", "Ni", "Ni", "Ni", "Ni", "Ni", "Ni", "Ni", "V", "V", "V", "V", "V", "V", "V", "Ni", "Ni", "Ni", "Ni", "Ni", "Ni", "Ni", "Ni", "Ni", "Ni", "Ni", "Ni", "Ni", "Ni", "V", "V", "V", "V", "V", "V", "V", "Ni", "Ni", "Ni", "Ni", "Ni", "Ni", "Ni", "Ni", "Ni", "Ni", "Ni", "Ni", "Ni", "Ni", "V", "V", "V", "V", "V", "V", "V", "Ni", "Ni", "Ni", "Ni", "Ni", "Ni", "Ni", "Ni", "Ni", "Ni", "Ni", "Ni", "Ni", "Ni", "V", "V", "V", "V", "V", "V", "V"], "cartesian_positions_angstrom": [[-4.059, -9.762, -15.618], [-4.058, -6.29, -15.618], [-8.065, -1.154, -15.584], [-4.051, -2.858, -15.583], [-8.06, -11.473, -15.577], [-8.06, -4.579, -15.578], [-8.054, -8.027, -15.58], [-10.452, -8.027, -14.818], [-10.444, -11.472, -14.779], [-2.417, -4.581, -14.778], [-6.434, -2.855, -14.744], [-6.444, -6.292, -14.747], [-6.444, -9.762, -14.746], [-2.42, -1.159, -14.743], [-4.858, -8.026, -14.067], [-4.836, -4.572, -14.007], [-4.835, -11.481, -14.006], [-8.841, -6.318, -13.999], [-8.841, -9.736, -13.998], [-4.829, -1.136, -13.978], [-8.842, -2.878, -13.978], [-3.214, -6.326, -13.254], [-3.213, -9.726, -13.254], [-7.216, -1.109, -13.167], [-3.202, -2.904, -13.166], [-7.23, -4.56, -13.146], [-7.23, -11.492, -13.145], [-7.235, -8.026, -13.136], [-9.594, -8.023, -12.331], [-5.56, -9.746, -12.288], [-5.559, -6.305, -12.287], [-9.586, -11.392, -12.284], [-1.56, -4.661, -12.281], [-5.553, -2.847, -12.252], [-1.54, -1.165, -12.25], [-3.956, -8.027, -11.685], [-3.939, -4.676, -11.6], [-3.941, -11.378, -11.599], [-7.915, -6.288, -11.561], [-7.918, -9.762, -11.559], [-3.925, -1.199, -11.559], [-7.936, -2.813, -11.56], [-10.098, -10.254, -10.106], [-2.064, -5.792, -10.103], [-1.982, -1.856, -9.978], [-5.998, -2.153, -9.977], [-5.971, -9.98, -9.952], [-5.971, -6.073, -9.951], [-10.113, -8.023, -8.774], [-5.992, -0.103, -8.524], [-1.982, -3.902, -8.524], [-5.993, -4.082, -8.49], [-5.994, -11.967, -8.49], [-6.024, -8.026, -8.488], [-8.114, -8.023, -7.192], [-3.991, -8.024, -7.142], [-3.999, -0.018, -7.09], [-8.012, -3.988, -7.091], [-3.985, -4.02, -7.09], [-12.011, -12.027, -7.092], [-8.046, -6.03, -5.704], [-8.023, -1.99, -5.667], [-3.996, -6.032, -5.682], [-4.01, -2.017, -5.666], [-8.046, -10.017, -5.704], [-3.996, -10.017, -5.682], [-6.02, -10.033, -4.257], [-6.02, -6.02, -4.257], [-10.033, -10.033, -4.257], [-2.007, -6.02, -4.257], [-2.007, -2.007, -4.257], [-6.02, -2.007, -4.257], [-6.02, -8.027, -2.838], [-6.02, -4.013, -2.838], [-10.033, -8.027, -2.838], [-2.007, -4.013, -2.838], [-2.007, 0.0, -2.838], [-6.02, 0.0, -2.838], [-4.013, -12.04, -1.419], [-4.013, -8.027, -1.419], [-8.027, -12.04, -1.419], [-8.027, -8.027, -1.419], [-8.027, -4.013, -1.419], [-4.013, -4.013, -1.419], [-4.013, -10.033, 0.0], [-4.013, -6.02, 0.0], [-8.027, -10.033, 0.0], [-8.027, -6.02, 0.0], [-8.027, -2.007, 0.0], [-4.013, -2.007, 0.0], [-6.02, -2.007, 1.419], [-10.033, -10.033, 1.419], [-2.007, -2.007, 1.419], [-6.02, -10.033, 1.419], [-6.02, -6.02, 1.419], [-2.007, -6.02, 1.419], [-6.02, 0.0, 2.838], [-10.033, -8.027, 2.838], [-2.007, 0.0, 2.838], [-6.02, -8.027, 2.838], [-6.02, -4.013, 2.838], [-2.007, -4.013, 2.838], [-4.013, -4.013, 4.257], [-8.027, -12.04, 4.257], [-8.027, -4.013, 4.257], [-4.013, -12.04, 4.257], [-4.013, -8.027, 4.257], [-8.027, -8.027, 4.257], [-3.962, -2.003, 5.716], [-8.038, -10.026, 5.672], [-8.045, -2.01, 5.692], [-4.026, -10.04, 5.671], [-3.987, -6.028, 5.7], [-8.055, -6.018, 5.687], [-6.022, -2.041, 7.058], [-6.033, -5.987, 7.059], [-10.05, -10.112, 7.083], [-6.034, -9.96, 7.088], [-10.026, -6.05, 7.202], [-1.968, -2.002, 7.246], [-6.084, -4.01, 8.518], [-6.048, -0.094, 8.526], [-6.045, -7.929, 8.533], [-10.004, -8.186, 8.588], [-5.973, -11.876, 8.614], [-1.853, -4.059, 8.795], [-4.091, -0.491, 10.121], [-4.125, -3.967, 10.122], [-4.09, -7.441, 10.122], [-8.09, -9.051, 10.14], [-4.072, -10.92, 10.149], [-8.055, -5.628, 10.202], [-8.055, -2.282, 10.219], [-2.416, -2.303, 10.86], [-2.419, -5.614, 10.858], [-6.451, -10.892, 10.836], [-10.468, -9.082, 10.83], [-6.458, -7.417, 10.837], [-6.456, -0.514, 10.843], [-6.451, -3.961, 10.872], [-4.775, -2.23, 11.703], [-4.779, -5.701, 11.706], [-8.806, -10.812, 11.719], [-4.795, -9.156, 11.724], [-8.813, -7.368, 11.766], [-0.785, -0.555, 11.782], [-8.798, -3.961, 11.831], [-3.172, -0.539, 12.548], [-3.174, -7.391, 12.547], [-3.178, -3.962, 12.569], [-7.189, -9.136, 12.554], [-11.2, -10.831, 12.559], [-7.172, -5.694, 12.601], [-7.167, -2.238, 12.613], [-5.574, -0.511, 13.309], [-5.577, -7.417, 13.311], [-5.569, -3.967, 13.315], [-9.597, -9.119, 13.32], [-5.584, -10.846, 13.328], [-9.596, -5.688, 13.362], [-1.566, -2.242, 13.369], [-3.959, -2.24, 14.145], [-3.959, -5.69, 14.146], [-7.967, -10.844, 14.143], [-3.953, -9.12, 14.146], [-7.963, -7.416, 14.162], [-7.961, -0.511, 14.168], [-7.956, -3.968, 14.189], [-6.347, -9.127, 14.971], [-10.358, -10.838, 14.969], [-2.336, -0.519, 14.974], [-6.341, -2.239, 14.975], [-2.337, -3.966, 14.981], [-6.342, -5.69, 14.977], [-10.364, -7.408, 14.973], [-8.753, -9.126, 15.757], [-4.736, -10.838, 15.76], [-4.736, -0.517, 15.753], [-8.748, -2.238, 15.769], [-4.733, -3.964, 15.755], [-8.751, -5.692, 15.768], [-4.736, -7.409, 15.757], [-3.133, -9.124, 16.572], [-7.148, -10.844, 16.566], [-7.144, -0.518, 16.574], [-3.135, -2.241, 16.567], [-7.143, -3.963, 16.577], [-3.135, -5.688, 16.571], [-7.146, -7.409, 16.571], [-5.537, -9.126, 17.369], [-9.55, -10.845, 17.369], [-1.523, -0.524, 17.366], [-5.536, -2.241, 17.36], [-1.523, -3.964, 17.368], [-5.536, -5.683, 17.365], [-9.549, -7.407, 17.377], [-7.942, -9.131, 18.16], [-3.923, -10.847, 18.171], [-3.927, -0.526, 18.165], [-7.938, -2.239, 18.169], [-3.923, -3.958, 18.166], [-7.941, -5.679, 18.162], [-3.923, -7.404, 18.17], [-10.351, -9.131, 18.984], [-6.336, -10.854, 18.972], [-6.333, -0.527, 18.983], [-2.321, -2.241, 18.981], [-6.333, -3.952, 18.974], [-2.325, -5.678, 18.983], [-6.338, -7.404, 18.966], [-4.725, -9.13, 19.756], [-8.745, -10.854, 19.764], [-0.712, -0.525, 19.764], [-4.724, -2.242, 19.766], [-8.744, -3.955, 19.762], [-4.724, -5.677, 19.756], [-8.745, -7.404, 19.758]]}, "structure_relaxed_in_r2scan": {"lattice_angstrom": [[-8.027, 0.0, 0.0], [-4.013, -12.04, 0.0], [-3.073, 0.632, 36.171]], "species": ["Ni", "Ni", "Ni", "Ni", "Ni", "Ni", "Ni", "Ni", "Ni", "Ni", "Ni", "Ni", "Ni", "Ni", "V", "V", "V", "V", "V", "V", "V", "Ni", "Ni", "Ni", "Ni", "Ni", "Ni", "Ni", "Ni", "Ni", "Ni", "Ni", "Ni", "Ni", "Ni", "Ge", "Ge", "Ge", "Ge", "Ge", "Ge", "Ge", "Ge", "Ge", "Ge", "Ge", "Ge", "Ge", "Ge", "Ge", "Ge", "Ge", "Ge", "Ge", "Ge", "Ge", "Ge", "Ge", "Ge", "Ge", "Ge", "Ge", "Ge", "Ge", "Ge", "Ge", "Ge", "Ge", "Ge", "Ge", "Ge", "Ge", "Ge", "Ge", "Ge", "Ge", "Ge", "Ge", "Ge", "Ge", "Ge", "Ge", "Ge", "Ge", "Ge", "Ge", "Ge", "Ge", "Ge", "Ge", "Ge", "Ge", "Ge", "Ge", "Ge", "Ge", "Ge", "Ge", "Ge", "Ge", "Ge", "Ge", "Ge", "Ge", "Ge", "Ge", "Ge", "Ge", "Ge", "Ge", "Ge", "Ge", "Ge", "Ge", "Ge", "Ge", "Ge", "Ge", "Ge", "Ge", "Ge", "Ge", "Ge", "Ge", "Ge", "Ge", "Ge", "Ge", "Ge", "Ge", "Ge", "Ge", "Ge", "Ni", "Ni", "Ni", "Ni", "Ni", "Ni", "Ni", "Ni", "Ni", "Ni", "Ni", "Ni", "Ni", "Ni", "V", "V", "V", "V", "V", "V", "V", "Ni", "Ni", "Ni", "Ni", "Ni", "Ni", "Ni", "Ni", "Ni", "Ni", "Ni", "Ni", "Ni", "Ni", "V", "V", "V", "V", "V", "V", "V", "Ni", "Ni", "Ni", "Ni", "Ni", "Ni", "Ni", "Ni", "Ni", "Ni", "Ni", "Ni", "Ni", "Ni", "V", "V", "V", "V", "V", "V", "V", "Ni", "Ni", "Ni", "Ni", "Ni", "Ni", "Ni", "Ni", "Ni", "Ni", "Ni", "Ni", "Ni", "Ni", "V", "V", "V", "V", "V", "V", "V"], "cartesian_positions_angstrom": [[-4.075, -9.764, -15.615], [-4.073, -6.294, -15.616], [-8.079, -1.16, -15.578], [-4.064, -2.856, -15.577], [-8.07, -11.479, -15.572], [-8.07, -4.578, -15.576], [-8.062, -8.03, -15.58], [-10.462, -8.024, -14.817], [-10.458, -11.468, -14.77], [-2.429, -4.586, -14.772], [-6.448, -2.852, -14.726], [-6.46, -6.289, -14.735], [-6.459, -9.77, -14.732], [-2.433, -1.167, -14.725], [-4.87, -8.025, -14.061], [-4.843, -4.574, -14.002], [-4.844, -11.483, -13.998], [-8.855, -6.317, -13.998], [-8.856, -9.742, -13.998], [-4.838, -1.135, -13.963], [-8.851, -2.884, -13.962], [-3.224, -6.336, -13.262], [-3.226, -9.718, -13.264], [-7.22, -1.095, -13.167], [-3.207, -2.924, -13.167], [-7.242, -4.558, -13.132], [-7.242, -11.501, -13.128], [-7.252, -8.03, -13.135], [-9.62, -8.03, -12.337], [-5.577, -9.732, -12.299], [-5.578, -6.32, -12.299], [-9.621, -11.375, -12.278], [-1.592, -4.679, -12.278], [-5.577, -2.85, -12.266], [-1.563, -1.164, -12.268], [-3.962, -8.025, -11.658], [-3.969, -4.689, -11.579], [-3.97, -11.364, -11.578], [-7.929, -6.304, -11.546], [-7.927, -9.756, -11.544], [-3.942, -1.215, -11.538], [-7.959, -2.806, -11.54], [-10.075, -10.195, -10.109], [-2.051, -5.861, -10.11], [-1.979, -1.889, -9.984], [-5.995, -2.13, -9.986], [-5.964, -9.993, -9.948], [-5.967, -6.069, -9.949], [-10.097, -8.029, -8.734], [-5.986, -0.075, -8.545], [-1.971, -3.945, -8.545], [-5.982, -4.072, -8.497], [-5.982, -11.988, -8.497], [-6.012, -8.029, -8.484], [-8.094, -8.029, -7.172], [-3.979, -8.028, -7.121], [-3.993, -0.028, -7.092], [-8.006, -3.989, -7.092], [-3.971, -4.032, -7.091], [-11.998, -12.025, -7.09], [-8.043, -6.03, -5.702], [-8.021, -1.993, -5.672], [-3.995, -6.034, -5.679], [-4.008, -2.024, -5.672], [-8.043, -10.027, -5.702], [-3.995, -10.022, -5.679], [-6.02, -10.033, -4.257], [-6.02, -6.02, -4.257], [-10.033, -10.033, -4.257], [-2.007, -6.02, -4.257], [-2.007, -2.007, -4.257], [-6.02, -2.007, -4.257], [-6.02, -8.027, -2.838], [-6.02, -4.013, -2.838], [-10.033, -8.027, -2.838], [-2.007, -4.013, -2.838], [-2.007, 0.0, -2.838], [-6.02, 0.0, -2.838], [-4.013, -12.04, -1.419], [-4.013, -8.027, -1.419], [-8.027, -12.04, -1.419], [-8.027, -8.027, -1.419], [-8.027, -4.013, -1.419], [-4.013, -4.013, -1.419], [-4.013, -10.033, 0.0], [-4.013, -6.02, 0.0], [-8.027, -10.033, 0.0], [-8.027, -6.02, 0.0], [-8.027, -2.007, 0.0], [-4.013, -2.007, 0.0], [-6.02, -2.007, 1.419], [-10.033, -10.033, 1.419], [-2.007, -2.007, 1.419], [-6.02, -10.033, 1.419], [-6.02, -6.02, 1.419], [-2.007, -6.02, 1.419], [-6.02, 0.0, 2.838], [-10.033, -8.027, 2.838], [-2.007, 0.0, 2.838], [-6.02, -8.027, 2.838], [-6.02, -4.013, 2.838], [-2.007, -4.013, 2.838], [-4.013, -4.013, 4.257], [-8.027, -12.04, 4.257], [-8.027, -4.013, 4.257], [-4.013, -12.04, 4.257], [-4.013, -8.027, 4.257], [-8.027, -8.027, 4.257], [-3.984, -2.0, 5.703], [-8.049, -10.021, 5.672], [-8.065, -2.01, 5.683], [-4.038, -10.044, 5.67], [-4.002, -6.031, 5.693], [-8.07, -6.015, 5.679], [-6.039, -2.028, 7.058], [-6.049, -5.991, 7.061], [-10.062, -10.089, 7.096], [-6.047, -9.977, 7.102], [-10.04, -6.03, 7.196], [-1.992, -2.007, 7.23], [-6.084, -4.005, 8.514], [-6.055, -0.073, 8.533], [-6.048, -7.943, 8.54], [-10.013, -8.147, 8.597], [-5.988, -11.912, 8.622], [-1.896, -4.047, 8.766], [-4.071, -0.495, 10.109], [-4.119, -3.962, 10.114], [-4.065, -7.44, 10.108], [-8.067, -9.031, 10.126], [-4.044, -10.942, 10.133], [-8.04, -5.614, 10.187], [-8.044, -2.294, 10.202], [-2.385, -2.337, 10.873], [-2.385, -5.573, 10.86], [-6.417, -10.904, 10.842], [-10.438, -9.078, 10.842], [-6.436, -7.404, 10.854], [-6.436, -0.533, 10.863], [-6.436, -3.961, 10.879], [-4.758, -2.227, 11.7], [-4.761, -5.704, 11.699], [-8.792, -10.8, 11.71], [-4.784, -9.168, 11.721], [-8.805, -7.348, 11.773], [-0.774, -0.574, 11.794], [-8.773, -3.96, 11.864], [-3.153, -0.537, 12.546], [-3.156, -7.385, 12.539], [-3.158, -3.961, 12.579], [-7.176, -9.138, 12.546], [-11.188, -10.828, 12.55], [-7.156, -5.694, 12.604], [-7.15, -2.241, 12.615], [-5.557, -0.502, 13.298], [-5.559, -7.421, 13.299], [-5.551, -3.968, 13.309], [-9.582, -9.112, 13.31], [-5.567, -10.85, 13.319], [-9.581, -5.689, 13.37], [-1.551, -2.246, 13.378], [-3.947, -2.237, 14.147], [-3.945, -5.692, 14.15], [-7.953, -10.844, 14.14], [-3.937, -9.118, 14.144], [-7.944, -7.418, 14.162], [-7.942, -0.509, 14.168], [-7.934, -3.968, 14.201], [-6.329, -9.127, 14.975], [-10.34, -10.834, 14.977], [-2.32, -0.517, 14.98], [-6.322, -2.236, 14.985], [-2.32, -3.964, 14.995], [-6.324, -5.694, 14.989], [-10.348, -7.407, 14.985], [-8.741, -9.126, 15.762], [-4.725, -10.834, 15.764], [-4.725, -0.513, 15.758], [-8.735, -2.234, 15.777], [-4.722, -3.963, 15.76], [-8.738, -5.694, 15.778], [-4.725, -7.41, 15.762], [-3.131, -9.123, 16.572], [-7.146, -10.841, 16.568], [-7.143, -0.513, 16.571], [-3.135, -2.236, 16.57], [-7.143, -3.962, 16.577], [-3.134, -5.686, 16.575], [-7.147, -7.412, 16.57], [-5.535, -9.124, 17.373], [-9.549, -10.842, 17.373], [-1.523, -0.518, 17.368], [-5.537, -2.236, 17.357], [-1.524, -3.958, 17.373], [-5.535, -5.68, 17.365], [-9.548, -7.405, 17.385], [-7.942, -9.128, 18.168], [-3.924, -10.844, 18.171], [-3.928, -0.522, 18.17], [-7.939, -2.232, 18.172], [-3.924, -3.953, 18.168], [-7.939, -5.673, 18.17], [-3.923, -7.402, 18.169], [-10.361, -9.127, 18.983], [-6.347, -10.852, 18.971], [-6.344, -0.523, 18.98], [-2.332, -2.234, 18.979], [-6.345, -3.945, 18.972], [-2.335, -5.672, 18.981], [-6.35, -7.4, 18.963], [-4.738, -9.124, 19.753], [-8.761, -10.851, 19.761], [-0.728, -0.52, 19.766], [-4.74, -2.236, 19.761], [-8.759, -3.944, 19.759], [-4.737, -5.672, 19.748], [-8.759, -7.397, 19.758]]}}, {"contact_face": "(010)", "contact_strains_percent": [1.5, 1.1], "area_angstrom2": 96.6, "formula": "Ge102Ni74V36", "electron_barrier_eV": 0.66, "hole_barrier_eV": -0.01, "interface_energy_J_per_m2": 0.82, "rough_electron_barriers_at_the_semiconductors_upper_and_lower_faces_from_the_field_in_its_middle_eV": [0.59, 0.73], "k_mesh": [4, 2, 1], "largest_force_eV_per_angstrom": 0.074, "relaxation_settled": true, "thickest_mixed_layer_angstrom": 2.4, "contact_atoms": 110, "contact_atoms_over_3.6_angstrom_from_the_semiconductors": 53, "structure_from_the_learned_potential": {"lattice_angstrom": [[-8.027, 0.0, 0.0], [-4.013, -12.04, 0.0], [-2.79, -0.542, 36.341]], "species": ["V", "Ni", "V", "Ni", "V", "Ni", "V", "Ni", "Ni", "Ni", "Ni", "Ni", "Ni", "V", "Ni", "Ge", "V", "Ge", "Ni", "Ni", "Ge", "V", "Ni", "V", "Ge", "Ni", "Ni", "Ni", "Ni", "Ge", "Ge", "Ge", "Ni", "Ge", "Ge", "Ge", "Ge", "Ge", "Ge", "Ge", "Ge", "Ge", "Ge", "Ge", "Ge", "Ge", "Ge", "Ge", "Ge", "Ge", "Ge", "Ge", "Ge", "Ge", "Ge", "Ge", "Ge", "Ge", "Ge", "Ge", "Ge", "Ge", "Ge", "Ge", "Ge", "Ge", "Ge", "Ge", "Ge", "Ge", "Ge", "Ge", "Ge", "Ge", "Ge", "Ge", "Ge", "Ge", "Ge", "Ge", "Ge", "Ge", "Ge", "Ge", "Ge", "Ge", "Ge", "Ge", "Ge", "Ge", "Ge", "Ge", "Ge", "Ge", "Ge", "Ge", "Ge", "Ge", "Ge", "Ge", "Ge", "Ge", "Ge", "Ge", "Ge", "Ge", "Ge", "Ge", "Ge", "Ge", "Ge", "Ge", "Ge", "Ge", "Ge", "Ge", "Ge", "Ge", "Ge", "Ge", "Ge", "Ge", "Ni", "Ni", "Ge", "Ge", "Ge", "V", "V", "Ge", "V", "Ni", "Ni", "Ni", "Ni", "Ge", "Ge", "Ni", "Ni", "Ni", "Ni", "Ni", "Ni", "Ni", "Ni", "Ni", "V", "Ni", "V", "V", "V", "V", "Ni", "Ni", "Ni", "Ni", "Ni", "V", "V", "V", "V", "V", "Ni", "Ni", "Ni", "Ni", "Ni", "Ni", "Ni", "Ni", "Ni", "Ni", "V", "V", "V", "V", "V", "Ni", "Ni", "Ni", "Ni", "Ni", "Ni", "Ni", "Ni", "Ni", "Ni", "V", "V", "V", "V", "V", "Ni", "Ni", "Ni", "Ni", "Ni", "Ni", "Ni", "Ni", "Ni", "Ni", "V", "V", "V", "V", "V", "Ni", "Ni", "Ni", "Ni", "Ni"], "cartesian_positions_angstrom": [[-3.87, -2.366, -14.001], [-3.836, -10.376, -13.962], [-3.102, -4.888, -13.981], [-1.428, -1.634, -13.961], [-9.451, -9.633, -13.923], [-8.7, -4.032, -13.942], [-10.322, -7.203, -13.924], [-7.004, -0.842, -13.878], [-7.088, -8.805, -13.85], [-7.932, -6.458, -13.872], [-6.318, -11.22, -13.83], [-6.298, -3.208, -13.844], [-4.668, -7.941, -13.807], [-4.612, 0.005, -13.822], [-5.508, -5.626, -13.806], [-0.612, 0.006, -12.361], [-5.375, -9.618, -12.295], [-2.153, -3.285, -12.237], [-2.999, -8.751, -12.176], [-10.322, -11.203, -12.173], [-7.3, -4.83, -12.176], [-6.37, -7.177, -12.088], [-9.542, -5.668, -12.076], [-7.842, -2.338, -12.054], [-4.695, -3.991, -12.094], [-5.441, -1.74, -12.044], [-2.838, -1.019, -12.008], [-7.736, -10.155, -11.917], [-3.969, -6.307, -11.912], [-8.788, -8.012, -11.841], [-4.542, 0.014, -10.851], [-3.795, -10.094, -10.455], [-9.619, -10.004, -10.077], [-2.537, -6.083, -9.987], [-5.479, -6.068, -9.968], [-1.439, -1.973, -9.972], [-6.333, -9.946, -9.899], [-6.521, -1.99, -9.893], [-10.028, -8.168, -8.673], [-2.04, -4.017, -8.616], [-10.052, -11.88, -8.58], [-5.976, -4.035, -8.578], [-6.006, -12.012, -8.522], [-6.03, -7.978, -8.449], [-8.032, -4.086, -7.175], [-3.957, -8.075, -7.118], [-8.087, -7.97, -7.119], [-4.0, -3.957, -7.112], [-4.029, -0.038, -7.115], [-4.014, -11.985, -7.071], [-8.039, -6.014, -5.664], [-8.021, -2.033, -5.728], [-4.003, -6.02, -5.718], [-4.018, -1.999, -5.659], [-8.023, -10.025, -5.717], [-4.015, -10.017, -5.638], [-6.02, -10.033, -4.257], [-6.02, -6.02, -4.257], [-10.033, -10.033, -4.257], [-2.007, -6.02, -4.257], [-2.007, -2.007, -4.257], [-6.02, -2.007, -4.257], [-6.02, -8.027, -2.838], [-6.02, -4.013, -2.838], [-10.033, -8.027, -2.838], [-2.007, -4.013, -2.838], [-2.007, 0.0, -2.838], [-6.02, 0.0, -2.838], [-4.013, -12.04, -1.419], [-4.013, -8.027, -1.419], [-8.027, -12.04, -1.419], [-8.027, -8.027, -1.419], [-8.027, -4.013, -1.419], [-4.013, -4.013, -1.419], [-4.013, -10.033, 0.0], [-4.013, -6.02, 0.0], [-8.027, -10.033, 0.0], [-8.027, -6.02, 0.0], [-8.027, -2.007, 0.0], [-4.013, -2.007, 0.0], [-6.02, -2.007, 1.419], [-10.033, -10.033, 1.419], [-2.007, -2.007, 1.419], [-6.02, -10.033, 1.419], [-6.02, -6.02, 1.419], [-2.007, -6.02, 1.419], [-6.02, 0.0, 2.838], [-10.033, -8.027, 2.838], [-2.007, 0.0, 2.838], [-6.02, -8.027, 2.838], [-6.02, -4.013, 2.838], [-2.007, -4.013, 2.838], [-4.013, -4.013, 4.257], [-8.027, -12.04, 4.257], [-8.027, -4.013, 4.257], [-4.013, -12.04, 4.257], [-4.013, -8.027, 4.257], [-8.027, -8.027, 4.257], [-4.048, -2.017, 5.704], [-7.977, -10.03, 5.663], [-8.066, -2.01, 5.636], [-4.025, -10.034, 5.736], [-4.006, -6.016, 5.66], [-8.025, -6.017, 5.722], [-9.953, -10.044, 7.077], [-1.997, -2.028, 7.089], [-6.119, -2.038, 7.084], [-2.053, -6.013, 7.129], [-5.962, -5.984, 7.121], [-6.059, -10.035, 7.214], [-6.068, -0.023, 8.472], [-9.884, -8.048, 8.52], [-2.022, -3.999, 8.563], [-2.12, -0.09, 8.592], [-5.903, -7.946, 8.6], [-6.066, -4.0, 8.592], [-4.065, -11.554, 9.798], [-4.047, -3.549, 9.95], [-3.808, -8.47, 9.949], [-4.174, -0.595, 9.966], [-7.912, -7.544, 9.977], [-8.076, -4.453, 10.014], [-8.279, -6.124, 11.797], [-4.26, -2.109, 11.824], [-2.73, -6.674, 11.841], [-1.854, -1.597, 11.889], [-6.631, -10.729, 11.867], [-4.157, -10.165, 11.854], [-5.242, -7.783, 11.897], [-9.776, -9.482, 11.962], [-6.708, -3.047, 12.022], [-9.107, -3.776, 12.012], [-3.595, -4.507, 12.013], [-8.847, -11.705, 12.015], [-7.583, -8.553, 12.048], [-7.243, -0.572, 12.075], [-5.88, -5.392, 12.168], [-5.072, -11.806, 13.575], [-3.418, -8.522, 13.602], [-8.256, -2.182, 13.707], [-5.779, -1.382, 13.72], [-5.828, -9.33, 13.699], [-10.634, -10.974, 13.706], [-7.506, -4.554, 13.762], [-4.251, -6.185, 13.748], [-5.092, -3.708, 13.765], [-9.086, -7.655, 13.773], [-6.705, -6.984, 13.764], [-3.424, -0.595, 13.776], [-1.842, -5.302, 13.817], [-2.716, -3.01, 13.832], [-8.226, -10.153, 13.931], [-1.815, -1.328, 15.465], [-6.598, -10.976, 15.46], [-9.06, -3.736, 15.52], [-8.27, -6.155, 15.526], [-7.448, -8.55, 15.502], [-6.664, -2.931, 15.527], [-7.468, -0.535, 15.482], [-5.876, -5.356, 15.524], [-5.037, -7.769, 15.496], [-4.233, -10.173, 15.436], [-4.261, -2.14, 15.526], [-9.059, -11.794, 15.483], [-3.488, -4.565, 15.522], [-2.669, -6.972, 15.496], [-9.89, -9.36, 15.459], [-5.059, -3.744, 17.25], [-5.852, -1.327, 17.244], [-4.26, -6.167, 17.238], [-3.448, -8.578, 17.219], [-10.657, -10.966, 17.21], [-1.859, -5.354, 17.241], [-2.644, -2.925, 17.245], [-9.082, -7.782, 17.239], [-8.25, -10.178, 17.226], [-3.427, -0.523, 17.247], [-7.468, -4.55, 17.242], [-8.269, -2.13, 17.236], [-6.663, -6.967, 17.237], [-5.85, -9.379, 17.218], [-5.041, -11.771, 17.222], [-8.276, -6.16, 18.95], [-9.062, -3.743, 18.964], [-7.462, -8.576, 18.956], [-6.638, -10.964, 18.984], [-1.824, -1.323, 18.979], [-5.064, -7.78, 18.955], [-5.874, -5.357, 18.953], [-4.239, -10.173, 18.966], [-7.448, -0.521, 18.961], [-6.666, -2.936, 18.965], [-2.662, -6.975, 18.956], [-3.45, -4.559, 18.963], [-9.874, -9.378, 18.96], [-9.055, -11.765, 18.972], [-4.244, -2.135, 18.977], [-3.438, -8.57, 20.706], [-4.262, -6.17, 20.686], [-10.638, -10.97, 20.724], [-5.84, -1.323, 20.708], [-5.062, -3.761, 20.673], [-8.279, -10.13, 20.718], [-9.081, -7.767, 20.698], [-3.431, -0.513, 20.69], [-2.624, -2.957, 20.669], [-1.839, -5.388, 20.681], [-5.858, -9.35, 20.707], [-6.709, -6.969, 20.69], [-5.009, -11.778, 20.729], [-8.258, -2.142, 20.715], [-7.501, -4.566, 20.713]]}, "structure_relaxed_in_r2scan": {"lattice_angstrom": [[-8.027, 0.0, 0.0], [-4.013, -12.04, 0.0], [-2.794, -0.544, 36.364]], "species": ["V", "Ni", "V", "Ni", "V", "Ni", "V", "Ni", "Ni", "Ni", "Ni", "Ni", "Ni", "V", "Ni", "Ge", "V", "Ge", "Ni", "Ni", "Ge", "V", "Ni", "V", "Ge", "Ni", "Ni", "Ni", "Ni", "Ge", "Ge", "Ge", "Ni", "Ge", "Ge", "Ge", "Ge", "Ge", "Ge", "Ge", "Ge", "Ge", "Ge", "Ge", "Ge", "Ge", "Ge", "Ge", "Ge", "Ge", "Ge", "Ge", "Ge", "Ge", "Ge", "Ge", "Ge", "Ge", "Ge", "Ge", "Ge", "Ge", "Ge", "Ge", "Ge", "Ge", "Ge", "Ge", "Ge", "Ge", "Ge", "Ge", "Ge", "Ge", "Ge", "Ge", "Ge", "Ge", "Ge", "Ge", "Ge", "Ge", "Ge", "Ge", "Ge", "Ge", "Ge", "Ge", "Ge", "Ge", "Ge", "Ge", "Ge", "Ge", "Ge", "Ge", "Ge", "Ge", "Ge", "Ge", "Ge", "Ge", "Ge", "Ge", "Ge", "Ge", "Ge", "Ge", "Ge", "Ge", "Ge", "Ge", "Ge", "Ge", "Ge", "Ge", "Ge", "Ge", "Ge", "Ge", "Ge", "Ge", "Ni", "Ni", "Ge", "Ge", "Ge", "V", "V", "Ge", "V", "Ni", "Ni", "Ni", "Ni", "Ge", "Ge", "Ni", "Ni", "Ni", "Ni", "Ni", "Ni", "Ni", "Ni", "Ni", "V", "Ni", "V", "V", "V", "V", "Ni", "Ni", "Ni", "Ni", "Ni", "V", "V", "V", "V", "V", "Ni", "Ni", "Ni", "Ni", "Ni", "Ni", "Ni", "Ni", "Ni", "Ni", "V", "V", "V", "V", "V", "Ni", "Ni", "Ni", "Ni", "Ni", "Ni", "Ni", "Ni", "Ni", "Ni", "V", "V", "V", "V", "V", "Ni", "Ni", "Ni", "Ni", "Ni", "Ni", "Ni", "Ni", "Ni", "Ni", "V", "V", "V", "V", "V", "Ni", "Ni", "Ni", "Ni", "Ni"], "cartesian_positions_angstrom": [[-3.866, -2.356, -14.008], [-3.839, -10.354, -13.985], [-3.095, -4.915, -14.019], [-1.443, -1.655, -13.986], [-9.45, -9.656, -13.934], [-8.734, -4.032, -13.975], [-10.352, -7.172, -13.957], [-6.98, -0.859, -13.856], [-7.099, -8.785, -13.86], [-7.967, -6.48, -13.899], [-6.371, -11.196, -13.779], [-6.308, -3.213, -13.88], [-4.684, -7.924, -13.822], [-4.613, -0.004, -13.8], [-5.513, -5.629, -13.846], [-0.619, 0.02, -12.416], [-5.366, -9.549, -12.272], [-2.17, -3.342, -12.258], [-3.015, -8.735, -12.206], [-10.352, -11.178, -12.181], [-7.298, -4.838, -12.28], [-6.382, -7.211, -12.05], [-9.519, -5.666, -12.034], [-7.895, -2.334, -12.05], [-4.716, -4.024, -12.156], [-5.456, -1.79, -12.014], [-2.754, -1.095, -11.942], [-7.741, -10.059, -11.864], [-3.968, -6.316, -11.926], [-8.81, -7.976, -11.936], [-4.507, 0.023, -10.938], [-3.742, -10.082, -10.462], [-9.602, -10.097, -10.002], [-2.591, -6.081, -9.96], [-5.435, -6.059, -9.961], [-1.416, -1.96, -9.933], [-6.313, -9.97, -9.888], [-6.521, -2.021, -9.881], [-10.045, -8.174, -8.672], [-2.047, -4.009, -8.602], [-10.049, -11.953, -8.551], [-5.989, -4.056, -8.562], [-5.968, -12.021, -8.493], [-6.029, -7.991, -8.454], [-8.043, -4.098, -7.161], [-3.954, -8.062, -7.113], [-8.091, -7.978, -7.126], [-4.007, -3.954, -7.102], [-4.01, -0.039, -7.105], [-3.99, -11.982, -7.037], [-8.043, -6.024, -5.656], [-8.02, -2.041, -5.726], [-4.006, -6.015, -5.715], [-4.017, -2.0, -5.647], [-8.021, -10.022, -5.719], [-4.012, -10.002, -5.627], [-6.02, -10.033, -4.257], [-6.02, -6.02, -4.257], [-10.033, -10.033, -4.257], [-2.007, -6.02, -4.257], [-2.007, -2.007, -4.257], [-6.02, -2.007, -4.257], [-6.02, -8.027, -2.838], [-6.02, -4.013, -2.838], [-10.033, -8.027, -2.838], [-2.007, -4.013, -2.838], [-2.007, 0.0, -2.838], [-6.02, 0.0, -2.838], [-4.013, -12.04, -1.419], [-4.013, -8.027, -1.419], [-8.027, -12.04, -1.419], [-8.027, -8.027, -1.419], [-8.027, -4.013, -1.419], [-4.013, -4.013, -1.419], [-4.013, -10.033, 0.0], [-4.013, -6.02, 0.0], [-8.027, -10.033, 0.0], [-8.027, -6.02, 0.0], [-8.027, -2.007, 0.0], [-4.013, -2.007, 0.0], [-6.02, -2.007, 1.419], [-10.033, -10.033, 1.419], [-2.007, -2.007, 1.419], [-6.02, -10.033, 1.419], [-6.02, -6.02, 1.419], [-2.007, -6.02, 1.419], [-6.02, 0.0, 2.838], [-10.033, -8.027, 2.838], [-2.007, 0.0, 2.838], [-6.02, -8.027, 2.838], [-6.02, -4.013, 2.838], [-2.007, -4.013, 2.838], [-4.013, -4.013, 4.257], [-8.027, -12.04, 4.257], [-8.027, -4.013, 4.257], [-4.013, -12.04, 4.257], [-4.013, -8.027, 4.257], [-8.027, -8.027, 4.257], [-4.032, -2.019, 5.705], [-7.96, -10.027, 5.656], [-8.029, -2.004, 5.631], [-4.005, -10.034, 5.731], [-4.004, -6.014, 5.648], [-8.023, -6.018, 5.72], [-9.931, -10.044, 7.071], [-1.966, -2.03, 7.065], [-6.085, -2.029, 7.105], [-2.051, -6.016, 7.116], [-5.96, -5.982, 7.111], [-6.029, -10.027, 7.202], [-5.992, -0.007, 8.494], [-9.867, -8.046, 8.505], [-2.001, -3.999, 8.535], [-2.038, -0.088, 8.565], [-5.894, -7.938, 8.591], [-6.057, -4.003, 8.598], [-3.997, -11.555, 9.798], [-4.024, -3.551, 9.92], [-3.778, -8.485, 9.935], [-4.048, -0.598, 9.957], [-7.9, -7.531, 9.964], [-8.088, -4.504, 10.006], [-8.366, -6.141, 11.802], [-4.242, -2.111, 11.79], [-2.79, -6.692, 11.84], [-1.821, -1.613, 11.906], [-6.648, -10.695, 11.819], [-4.173, -10.143, 11.865], [-5.282, -7.81, 11.863], [-9.795, -9.468, 11.984], [-6.712, -3.043, 11.97], [-9.123, -3.794, 12.0], [-3.676, -4.529, 11.999], [-8.89, -11.707, 11.953], [-7.604, -8.524, 12.054], [-7.26, -0.565, 12.071], [-5.92, -5.408, 12.24], [-5.103, -11.823, 13.537], [-3.447, -8.534, 13.594], [-8.257, -2.201, 13.709], [-5.778, -1.395, 13.693], [-5.849, -9.338, 13.692], [-10.633, -10.976, 13.7], [-7.543, -4.548, 13.77], [-4.253, -6.197, 13.779], [-5.106, -3.691, 13.778], [-9.126, -7.644, 13.782], [-6.734, -6.998, 13.779], [-3.445, -0.583, 13.722], [-1.871, -5.302, 13.808], [-2.742, -3.01, 13.83], [-8.229, -10.183, 13.917], [-1.832, -1.323, 15.456], [-6.601, -11.0, 15.44], [-9.081, -3.725, 15.518], [-8.293, -6.158, 15.53], [-7.468, -8.565, 15.494], [-6.675, -2.917, 15.541], [-7.489, -0.54, 15.447], [-5.893, -5.351, 15.5], [-5.064, -7.796, 15.5], [-4.253, -10.199, 15.438], [-4.286, -2.127, 15.516], [-9.08, -11.802, 15.476], [-3.497, -4.564, 15.517], [-2.687, -6.976, 15.521], [-9.917, -9.358, 15.436], [-5.07, -3.739, 17.258], [-5.86, -1.321, 17.252], [-4.279, -6.169, 17.231], [-3.466, -8.593, 17.226], [-10.673, -10.972, 17.205], [-1.879, -5.348, 17.238], [-2.664, -2.905, 17.246], [-9.087, -7.8, 17.233], [-8.265, -10.212, 17.214], [-3.436, -0.521, 17.251], [-7.486, -4.544, 17.237], [-8.286, -2.123, 17.24], [-6.681, -6.975, 17.23], [-5.873, -9.403, 17.216], [-5.061, -11.775, 17.235], [-8.294, -6.166, 18.934], [-9.073, -3.741, 18.964], [-7.477, -8.584, 18.946], [-6.652, -10.968, 19.007], [-1.832, -1.319, 18.997], [-5.074, -7.797, 18.947], [-5.893, -5.36, 18.947], [-4.256, -10.193, 18.984], [-7.459, -0.512, 18.973], [-6.682, -2.923, 18.976], [-2.676, -6.98, 18.942], [-3.463, -4.555, 18.959], [-9.893, -9.392, 18.96], [-9.07, -11.766, 18.981], [-4.255, -2.125, 18.99], [-3.451, -8.574, 20.698], [-4.279, -6.178, 20.673], [-10.643, -10.977, 20.746], [-5.847, -1.308, 20.731], [-5.074, -3.761, 20.665], [-8.298, -10.129, 20.731], [-9.095, -7.773, 20.691], [-3.449, -0.501, 20.745], [-2.631, -2.955, 20.674], [-1.853, -5.396, 20.693], [-5.881, -9.345, 20.72], [-6.73, -6.97, 20.664], [-5.023, -11.79, 20.757], [-8.268, -2.135, 20.728], [-7.515, -4.574, 20.71]]}}, {"contact_face": "(001)", "contact_strains_percent": [2.7, -3.2], "area_angstrom2": 96.6, "formula": "Ge103Ni84V33", "electron_barrier_eV": 0.69, "hole_barrier_eV": -0.03, "interface_energy_J_per_m2": 0.69, "depth_of_the_deepest_atom_whose_bonding_differs_from_the_bulks_angstrom": 4.3, "k_mesh": [4, 2, 1], "largest_force_eV_per_angstrom": 0.075, "relaxation_settled": true, "thickest_mixed_layer_angstrom": 1.8, "contact_atoms": 117, "contact_atoms_over_3.6_angstrom_from_the_semiconductors": 61, "structure_from_the_learned_potential": {"lattice_angstrom": [[8.027, 0.0, 0.0], [0.0, 12.04, 0.0], [1.644, 3.754, 36.684]], "species": ["V", "V", "V", "V", "V", "V", "V", "V", "V", "V", "V", "Ni", "Ni", "Ni", "Ni", "Ni", "Ni", "Ni", "Ni", "Ni", "Ni", "Ni", "Ge", "Ge", "Ge", "Ge", "Ge", "Ni", "Ge", "Ge", "Ni", "Ge", "Ge", "Ni", "Ni", "Ni", "Ni", "Ni", "Ge", "Ge", "Ge", "Ge", "Ge", "Ge", "Ge", "Ge", "Ge", "Ge", "Ge", "Ge", "Ge", "Ge", "Ge", "Ge", "Ge", "Ge", "Ge", "Ge", "Ge", "Ge", "Ge", "Ge", "Ge", "Ge", "Ge", "Ge", "Ge", "Ge", "Ge", "Ge", "Ge", "Ge", "Ge", "Ge", "Ge", "Ge", "Ge", "Ge", "Ge", "Ge", "Ge", "Ge", "Ge", "Ge", "Ge", "Ge", "Ge", "Ge", "Ge", "Ge", "Ge", "Ge", "Ge", "Ge", "Ge", "Ge", "Ge", "Ge", "Ge", "Ge", "Ge", "Ge", "Ge", "Ge", "Ge", "Ge", "Ge", "Ge", "Ge", "Ge", "Ge", "Ge", "Ge", "Ge", "Ge", "Ge", "Ge", "Ge", "Ge", "Ge", "Ge", "Ge", "Ge", "Ge", "Ge", "Ge", "Ni", "Ge", "Ge", "Ni", "Ge", "Ni", "Ni", "Ni", "Ni", "Ni", "Ge", "Ge", "Ni", "Ni", "Ni", "Ni", "Ge", "Ni", "Ni", "Ni", "Ni", "Ni", "Ni", "Ni", "Ni", "Ni", "Ni", "Ni", "V", "V", "V", "V", "V", "V", "V", "V", "V", "V", "V", "Ni", "Ni", "Ni", "Ni", "Ni", "Ni", "Ni", "Ni", "Ni", "Ni", "Ni", "Ni", "Ni", "Ni", "Ni", "Ni", "Ni", "Ni", "Ni", "Ni", "Ni", "Ni", "V", "V", "V", "V", "V", "V", "V", "V", "V", "V", "V", "Ni", "Ni", "Ni", "Ni", "Ni", "Ni", "Ni", "Ni", "Ni", "Ni", "Ni", "Ni", "Ni", "Ni", "Ni", "Ni", "Ni", "Ni", "Ni", "Ni", "Ni", "Ni"], "cartesian_positions_angstrom": [[4.482, 9.415, -15.98], [1.453, 2.879, -15.952], [2.99, 6.113, -15.92], [5.902, 0.629, -15.943], [3.712, 1.71, -15.918], [2.221, 10.492, -15.896], [6.7, 8.371, -15.828], [7.334, 3.98, -15.838], [0.816, 7.27, -15.835], [0.061, 11.627, -15.82], [5.187, 5.032, -15.703], [1.835, 0.774, -14.689], [6.313, 10.518, -14.639], [4.041, 11.544, -14.658], [2.666, 8.352, -14.61], [4.898, 7.284, -14.56], [5.518, 2.758, -14.534], [3.291, 3.728, -14.536], [7.674, 1.784, -14.555], [7.088, 6.238, -14.445], [1.185, 5.029, -14.292], [0.476, 9.505, -14.244], [3.413, 5.787, -13.49], [4.437, 9.406, -13.391], [5.803, 0.432, -13.287], [7.049, 4.165, -13.255], [1.504, 2.727, -13.279], [3.724, 1.516, -13.244], [2.201, 11.179, -13.175], [1.181, 7.292, -13.123], [8.013, 11.889, -13.028], [6.59, 7.878, -12.818], [4.599, 3.562, -12.458], [6.388, 10.099, -12.26], [5.384, 5.87, -12.231], [2.458, 9.067, -12.135], [7.84, 5.961, -11.807], [4.095, 11.154, -11.712], [0.215, 1.557, -11.406], [0.4, 10.287, -11.355], [3.532, 7.039, -11.273], [4.087, 1.408, -10.938], [1.536, 6.03, -10.142], [6.269, 6.067, -10.071], [5.661, 10.202, -10.069], [2.498, 10.056, -9.947], [6.227, 2.013, -9.9], [2.027, 1.933, -9.755], [5.93, 8.104, -8.672], [1.971, 4.097, -8.599], [1.92, 7.998, -8.582], [6.069, 4.082, -8.574], [6.141, 0.003, -8.48], [2.08, 11.979, -8.39], [4.013, 4.04, -7.181], [3.964, 7.964, -7.166], [7.936, 8.103, -7.168], [8.037, 4.039, -7.1], [4.119, 0.004, -7.046], [0.056, 11.986, -7.022], [4.018, 2.043, -5.69], [4.018, 6.005, -5.69], [4.022, 9.988, -5.699], [0.007, 2.014, -5.68], [-0.01, 6.073, -5.708], [-0.008, 10.004, -5.638], [6.02, 10.033, -4.257], [6.02, 2.007, -4.257], [6.02, 6.02, -4.257], [2.007, 10.033, -4.257], [2.007, 2.007, -4.257], [2.007, 6.02, -4.257], [6.02, 12.04, -2.838], [6.02, 4.013, -2.838], [6.02, 8.027, -2.838], [2.007, 12.04, -2.838], [2.007, 4.013, -2.838], [2.007, 8.027, -2.838], [0.0, 8.027, -1.419], [0.0, 0.0, -1.419], [0.0, 4.013, -1.419], [4.013, 8.027, -1.419], [4.013, 0.0, -1.419], [4.013, 4.013, -1.419], [0.0, 10.033, 0.0], [0.0, 2.007, 0.0], [0.0, 6.02, 0.0], [4.013, 10.033, 0.0], [4.013, 2.007, 0.0], [4.013, 6.02, 0.0], [2.007, 6.02, 1.419], [2.007, 10.033, 1.419], [2.007, 2.007, 1.419], [6.02, 6.02, 1.419], [6.02, 10.033, 1.419], [6.02, 2.007, 1.419], [2.007, 8.027, 2.838], [2.007, 12.04, 2.838], [2.007, 4.013, 2.838], [6.02, 8.027, 2.838], [6.02, 12.04, 2.838], [6.02, 4.013, 2.838], [4.013, 4.013, 4.257], [4.013, 8.027, 4.257], [4.013, 0.0, 4.257], [8.027, 4.013, 4.257], [8.027, 8.027, 4.257], [8.027, 0.0, 4.257], [4.017, 5.994, 5.697], [4.008, 10.063, 5.671], [4.089, 1.993, 5.682], [7.984, 6.042, 5.703], [8.018, 10.007, 5.72], [7.995, 2.009, 5.676], [2.026, 1.802, 6.987], [1.98, 6.006, 7.099], [2.022, 10.007, 7.132], [5.986, 10.097, 7.138], [5.989, 6.077, 7.192], [6.056, 2.074, 7.206], [2.166, 3.729, 8.404], [5.343, 8.153, 8.566], [2.582, 8.0, 8.576], [2.121, 11.973, 8.66], [6.186, 0.06, 8.664], [5.86, 4.123, 8.763], [1.588, 5.686, 9.45], [7.469, 6.573, 9.81], [7.974, 2.353, 9.759], [4.158, -0.003, 9.79], [0.258, 9.912, 9.869], [3.834, 4.262, 9.83], [0.22, 0.112, 10.227], [6.558, 8.585, 10.599], [1.228, 7.885, 10.609], [7.536, 4.426, 10.675], [3.908, 2.135, 10.736], [4.57, 9.916, 10.817], [5.453, 5.641, 10.885], [1.771, 3.404, 10.827], [2.322, 10.889, 10.873], [6.089, 1.095, 10.871], [3.27, 6.523, 10.896], [6.45, 10.904, 11.988], [5.686, 3.307, 12.014], [2.072, 1.137, 11.993], [1.361, 5.574, 12.046], [7.915, 2.237, 12.077], [0.584, 9.793, 12.158], [2.838, 8.822, 12.156], [4.971, 7.694, 12.17], [7.235, 6.681, 12.158], [4.246, -0.002, 12.164], [3.556, 4.439, 12.195], [0.233, 0.031, 13.242], [7.552, 4.412, 13.296], [6.095, 1.114, 13.332], [5.404, 5.524, 13.376], [2.395, 10.977, 13.37], [1.694, 3.339, 13.341], [6.811, 8.784, 13.399], [0.998, 7.718, 13.404], [3.885, 2.216, 13.401], [4.634, 9.906, 13.458], [3.18, 6.6, 13.491], [1.338, 5.506, 14.601], [2.807, 8.805, 14.658], [0.607, 9.899, 14.644], [2.05, 1.119, 14.571], [3.539, 4.408, 14.641], [5.004, 7.714, 14.663], [4.25, 0.041, 14.627], [5.726, 3.323, 14.571], [7.197, 6.612, 14.642], [6.464, 10.997, 14.593], [7.906, 2.219, 14.575], [3.166, 6.612, 15.876], [4.64, 9.9, 15.868], [2.434, 10.986, 15.861], [3.886, 2.217, 15.83], [5.36, 5.52, 15.846], [6.828, 8.806, 15.88], [6.084, 1.133, 15.816], [7.541, 4.414, 15.809], [0.982, 7.71, 15.867], [0.248, 0.042, 15.818], [1.7, 3.313, 15.823], [5.009, 7.709, 17.131], [6.469, 10.989, 17.101], [4.258, 0.035, 17.096], [5.714, 3.319, 17.055], [7.188, 6.614, 17.118], [0.615, 9.892, 17.145], [7.908, 2.231, 17.063], [1.334, 5.505, 17.089], [2.804, 8.808, 17.129], [2.059, 1.13, 17.089], [3.525, 4.412, 17.093], [3.171, 6.609, 18.351], [4.639, 9.898, 18.359], [2.434, 10.992, 18.389], [3.89, 2.217, 18.342], [5.355, 5.514, 18.347], [6.83, 8.801, 18.439], [6.09, 1.13, 18.312], [7.534, 4.418, 18.327], [0.984, 7.707, 18.389], [0.253, 0.045, 18.381], [1.703, 3.32, 18.348], [4.993, 7.697, 19.622], [6.468, 10.979, 19.612], [4.27, 0.038, 19.579], [5.707, 3.309, 19.532], [7.175, 6.614, 19.621], [0.618, 9.912, 19.675], [7.926, 2.234, 19.548], [1.324, 5.512, 19.57], [2.8, 8.816, 19.628], [2.082, 1.147, 19.608], [3.514, 4.406, 19.55]]}, "structure_relaxed_in_r2scan": {"lattice_angstrom": [[8.027, 0.0, 0.0], [0.0, 12.04, 0.0], [1.659, 3.746, 36.709]], "species": ["V", "V", "V", "V", "V", "V", "V", "V", "V", "V", "V", "Ni", "Ni", "Ni", "Ni", "Ni", "Ni", "Ni", "Ni", "Ni", "Ni", "Ni", "Ge", "Ge", "Ge", "Ge", "Ge", "Ni", "Ge", "Ge", "Ni", "Ge", "Ge", "Ni", "Ni", "Ni", "Ni", "Ni", "Ge", "Ge", "Ge", "Ge", "Ge", "Ge", "Ge", "Ge", "Ge", "Ge", "Ge", "Ge", "Ge", "Ge", "Ge", "Ge", "Ge", "Ge", "Ge", "Ge", "Ge", "Ge", "Ge", "Ge", "Ge", "Ge", "Ge", "Ge", "Ge", "Ge", "Ge", "Ge", "Ge", "Ge", "Ge", "Ge", "Ge", "Ge", "Ge", "Ge", "Ge", "Ge", "Ge", "Ge", "Ge", "Ge", "Ge", "Ge", "Ge", "Ge", "Ge", "Ge", "Ge", "Ge", "Ge", "Ge", "Ge", "Ge", "Ge", "Ge", "Ge", "Ge", "Ge", "Ge", "Ge", "Ge", "Ge", "Ge", "Ge", "Ge", "Ge", "Ge", "Ge", "Ge", "Ge", "Ge", "Ge", "Ge", "Ge", "Ge", "Ge", "Ge", "Ge", "Ge", "Ge", "Ge", "Ge", "Ge", "Ni", "Ge", "Ge", "Ni", "Ge", "Ni", "Ni", "Ni", "Ni", "Ni", "Ge", "Ge", "Ni", "Ni", "Ni", "Ni", "Ge", "Ni", "Ni", "Ni", "Ni", "Ni", "Ni", "Ni", "Ni", "Ni", "Ni", "Ni", "V", "V", "V", "V", "V", "V", "V", "V", "V", "V", "V", "Ni", "Ni", "Ni", "Ni", "Ni", "Ni", "Ni", "Ni", "Ni", "Ni", "Ni", "Ni", "Ni", "Ni", "Ni", "Ni", "Ni", "Ni", "Ni", "Ni", "Ni", "Ni", "V", "V", "V", "V", "V", "V", "V", "V", "V", "V", "V", "Ni", "Ni", "Ni", "Ni", "Ni", "Ni", "Ni", "Ni", "Ni", "Ni", "Ni", "Ni", "Ni", "Ni", "Ni", "Ni", "Ni", "Ni", "Ni", "Ni", "Ni", "Ni"], "cartesian_positions_angstrom": [[4.481, 9.421, -15.978], [1.45, 2.858, -15.961], [2.984, 6.138, -15.928], [5.868, 0.634, -15.967], [3.703, 1.73, -15.939], [2.222, 10.5, -15.886], [6.677, 8.367, -15.807], [7.307, 3.975, -15.845], [0.799, 7.287, -15.826], [0.048, 11.659, -15.843], [5.15, 5.031, -15.695], [1.832, 0.789, -14.672], [6.314, 10.527, -14.647], [4.034, 11.564, -14.688], [2.65, 8.379, -14.621], [4.871, 7.288, -14.556], [5.496, 2.76, -14.55], [3.266, 3.702, -14.527], [7.644, 1.781, -14.624], [7.058, 6.225, -14.478], [1.167, 5.047, -14.348], [0.482, 9.563, -14.234], [3.379, 5.779, -13.48], [4.418, 9.427, -13.389], [5.8, 0.411, -13.289], [7.015, 4.188, -13.244], [1.426, 2.768, -13.28], [3.738, 1.497, -13.228], [2.242, 11.238, -13.113], [1.186, 7.3, -13.118], [8.017, 11.914, -13.032], [6.602, 7.868, -12.839], [4.572, 3.574, -12.48], [6.376, 10.084, -12.272], [5.394, 5.876, -12.235], [2.432, 9.086, -12.141], [7.85, 5.959, -11.805], [4.116, 11.157, -11.665], [0.222, 1.558, -11.384], [0.397, 10.268, -11.38], [3.514, 7.031, -11.284], [4.09, 1.428, -10.925], [1.536, 6.029, -10.114], [6.262, 6.066, -10.077], [5.665, 10.177, -10.058], [2.538, 10.033, -9.945], [6.232, 2.003, -9.887], [2.022, 1.946, -9.737], [5.933, 8.089, -8.66], [1.97, 4.108, -8.568], [1.92, 7.993, -8.563], [6.074, 4.08, -8.571], [6.156, -0.016, -8.48], [2.065, 11.966, -8.408], [4.019, 4.028, -7.17], [3.963, 7.95, -7.156], [7.938, 8.116, -7.155], [8.036, 4.041, -7.09], [4.114, -0.02, -7.07], [0.057, 11.984, -7.014], [4.017, 2.019, -5.701], [4.02, 5.995, -5.685], [4.023, 9.981, -5.704], [0.008, 2.018, -5.678], [-0.01, 6.074, -5.708], [-0.006, 10.011, -5.625], [6.02, 10.033, -4.257], [6.02, 2.007, -4.257], [6.02, 6.02, -4.257], [2.007, 10.033, -4.257], [2.007, 2.007, -4.257], [2.007, 6.02, -4.257], [6.02, 12.04, -2.838], [6.02, 4.013, -2.838], [6.02, 8.027, -2.838], [2.007, 12.04, -2.838], [2.007, 4.013, -2.838], [2.007, 8.027, -2.838], [0.0, 8.027, -1.419], [0.0, 0.0, -1.419], [0.0, 4.013, -1.419], [4.013, 8.027, -1.419], [4.013, 0.0, -1.419], [4.013, 4.013, -1.419], [0.0, 10.033, 0.0], [0.0, 2.007, 0.0], [0.0, 6.02, 0.0], [4.013, 10.033, 0.0], [4.013, 2.007, 0.0], [4.013, 6.02, 0.0], [2.007, 6.02, 1.419], [2.007, 10.033, 1.419], [2.007, 2.007, 1.419], [6.02, 6.02, 1.419], [6.02, 10.033, 1.419], [6.02, 2.007, 1.419], [2.007, 8.027, 2.838], [2.007, 12.04, 2.838], [2.007, 4.013, 2.838], [6.02, 8.027, 2.838], [6.02, 12.04, 2.838], [6.02, 4.013, 2.838], [4.013, 4.013, 4.257], [4.013, 8.027, 4.257], [4.013, 0.0, 4.257], [8.027, 4.013, 4.257], [8.027, 8.027, 4.257], [8.027, 0.0, 4.257], [4.024, 5.993, 5.673], [4.024, 10.064, 5.663], [4.064, 1.996, 5.682], [7.977, 6.046, 5.69], [8.03, 10.004, 5.711], [7.983, 2.009, 5.674], [2.001, 1.815, 7.005], [1.99, 6.017, 7.053], [2.043, 10.034, 7.117], [6.003, 10.079, 7.122], [5.979, 6.062, 7.164], [6.04, 2.058, 7.189], [2.22, 3.794, 8.359], [5.329, 8.13, 8.542], [2.594, 7.995, 8.539], [2.13, 11.977, 8.667], [6.12, 0.044, 8.644], [5.835, 4.12, 8.739], [1.6, 5.737, 9.436], [7.496, 6.593, 9.833], [7.972, 2.358, 9.777], [4.141, -0.011, 9.808], [0.192, 9.943, 9.916], [3.832, 4.252, 9.837], [0.238, 0.129, 10.307], [6.523, 8.566, 10.597], [1.25, 7.939, 10.598], [7.552, 4.441, 10.688], [3.91, 2.135, 10.733], [4.554, 9.922, 10.802], [5.464, 5.642, 10.877], [1.768, 3.426, 10.833], [2.3, 10.888, 10.881], [6.095, 1.076, 10.854], [3.279, 6.53, 10.885], [6.453, 10.879, 11.991], [5.7, 3.296, 12.003], [2.074, 1.15, 12.002], [1.368, 5.588, 12.035], [7.916, 2.234, 12.088], [0.592, 9.791, 12.193], [2.853, 8.83, 12.163], [4.976, 7.675, 12.197], [7.24, 6.68, 12.176], [4.245, -0.0, 12.18], [3.577, 4.449, 12.196], [0.239, 0.036, 13.28], [7.554, 4.406, 13.311], [6.092, 1.096, 13.325], [5.402, 5.522, 13.381], [2.404, 10.977, 13.378], [1.708, 3.35, 13.336], [6.814, 8.778, 13.425], [1.005, 7.722, 13.419], [3.889, 2.218, 13.394], [4.64, 9.897, 13.448], [3.176, 6.613, 13.484], [1.343, 5.502, 14.603], [2.811, 8.81, 14.678], [0.609, 9.9, 14.666], [2.059, 1.124, 14.584], [3.54, 4.41, 14.655], [5.001, 7.709, 14.684], [4.252, 0.036, 14.647], [5.726, 3.318, 14.57], [7.202, 6.606, 14.653], [6.464, 10.989, 14.599], [7.91, 2.216, 14.582], [3.166, 6.607, 15.871], [4.643, 9.905, 15.868], [2.433, 10.988, 15.875], [3.888, 2.214, 15.83], [5.364, 5.514, 15.848], [6.828, 8.804, 15.892], [6.087, 1.131, 15.814], [7.541, 4.405, 15.809], [0.986, 7.712, 15.873], [0.248, 0.045, 15.83], [1.7, 3.31, 15.826], [5.006, 7.706, 17.14], [6.466, 10.993, 17.112], [4.259, 0.036, 17.11], [5.706, 3.314, 17.06], [7.19, 6.615, 17.126], [0.618, 9.893, 17.16], [7.908, 2.226, 17.072], [1.336, 5.506, 17.093], [2.815, 8.812, 17.148], [2.064, 1.131, 17.112], [3.523, 4.412, 17.106], [3.173, 6.615, 18.374], [4.636, 9.894, 18.385], [2.434, 10.991, 18.424], [3.884, 2.214, 18.365], [5.356, 5.512, 18.362], [6.831, 8.806, 18.461], [6.09, 1.127, 18.334], [7.532, 4.411, 18.335], [0.988, 7.715, 18.411], [0.257, 0.04, 18.406], [1.7, 3.316, 18.365], [4.992, 7.705, 19.641], [6.469, 10.978, 19.635], [4.271, 0.043, 19.601], [5.709, 3.302, 19.538], [7.182, 6.612, 19.625], [0.618, 9.909, 19.706], [7.925, 2.231, 19.564], [1.322, 5.509, 19.564], [2.797, 8.809, 19.679], [2.082, 1.153, 19.661], [3.518, 4.394, 19.571]]}}, {"contact_face": "(011)", "contact_strains_percent": [2.0, -5.2], "area_angstrom2": 80.5, "formula": "Ge90Ni81V35", "electron_barrier_eV": 0.36, "hole_barrier_eV": 0.29, "interface_energy_J_per_m2": 0.81, "k_mesh": [6, 2, 1], "largest_force_eV_per_angstrom": 0.061, "relaxation_settled": true, "thickest_mixed_layer_angstrom": 0.7, "contact_atoms": 116, "contact_atoms_over_3.6_angstrom_from_the_semiconductors": 73, "structure_from_the_learned_potential": {"lattice_angstrom": [[4.013, 4.013, 0.0], [-12.04, 8.027, 0.0], [-0.385, 2.372, 40.242]], "species": ["Ni", "Ni", "Ni", "Ni", "Ni", "Ni", "Ni", "Ni", "V", "V", "V", "V", "V", "V", "V", "V", "Ni", "Ni", "Ni", "Ni", "Ni", "Ni", "Ni", "Ni", "Ni", "Ni", "Ni", "Ni", "Ni", "Ni", "Ni", "Ni", "Ge", "Ge", "Ge", "Ge", "V", "Ge", "Ni", "Ge", "Ge", "Ge", "Ge", "Ge", "Ge", "Ge", "Ge", "Ge", "Ge", "Ge", "Ge", "Ge", "Ge", "Ge", "Ge", "Ge", "Ge", "Ge", "Ge", "Ge", "Ge", "Ge", "Ge", "Ge", "Ge", "Ge", "Ge", "Ge", "Ge", "Ge", "Ge", "Ge", "Ge", "Ge", "Ge", "Ge", "Ge", "Ge", "Ge", "Ge", "Ge", "Ge", "Ge", "Ge", "Ge", "Ge", "Ge", "Ge", "Ge", "Ge", "Ge", "Ge", "Ge", "Ge", "Ge", "Ge", "Ge", "Ge", "Ge", "Ge", "Ge", "Ge", "Ge", "Ge", "Ge", "Ge", "Ge", "Ge", "Ge", "Ge", "Ge", "Ge", "Ge", "Ge", "Ge", "Ge", "Ge", "Ge", "Ge", "V", "V", "Ge", "Ge", "Ge", "Ge", "Ge", "Ni", "Ni", "Ni", "Ni", "Ni", "Ni", "Ni", "Ni", "Ni", "Ni", "Ni", "Ni", "Ni", "Ni", "Ni", "Ni", "V", "V", "V", "V", "V", "V", "V", "V", "Ni", "Ni", "Ni", "Ni", "Ni", "Ni", "Ni", "Ni", "Ni", "Ni", "Ni", "Ni", "Ni", "Ni", "Ni", "Ni", "V", "V", "V", "V", "V", "V", "V", "V", "Ni", "Ni", "Ni", "Ni", "Ni", "Ni", "Ni", "Ni", "Ni", "Ni", "Ni", "Ni", "Ni", "Ni", "Ni", "Ni", "V", "V", "V", "V", "V", "V", "V", "V", "Ni", "Ni", "Ni", "Ni", "Ni", "Ni", "Ni", "Ni"], "cartesian_positions_angstrom": [[-1.429, 1.6, -17.064], [-5.422, 5.122, -17.054], [-5.429, 10.134, -17.046], [2.584, 3.108, -17.036], [-1.416, 6.623, -17.044], [-5.414, 7.633, -17.036], [-9.45, 8.633, -17.024], [-1.428, 4.125, -17.034], [-7.601, 9.98, -15.983], [-7.579, 7.485, -15.974], [0.4, 0.461, -15.963], [-3.592, 3.993, -15.967], [-3.577, 9.002, -15.969], [0.406, 5.495, -15.96], [0.403, 2.97, -15.941], [-3.556, 6.476, -15.944], [-1.714, 2.756, -14.952], [2.22, 4.31, -14.929], [-5.684, 6.311, -14.92], [-1.754, 7.814, -14.923], [-9.732, 7.281, -14.91], [-9.802, 9.853, -14.889], [-5.687, 8.84, -14.868], [-1.669, 5.295, -14.846], [-7.912, 11.132, -13.791], [-7.88, 6.186, -13.787], [-3.867, 5.248, -13.729], [-7.952, 8.722, -13.731], [0.065, 6.617, -13.712], [0.031, 1.601, -13.676], [0.154, 4.082, -13.262], [-3.86, 7.759, -13.226], [-2.148, 3.77, -12.967], [-6.169, 7.48, -12.92], [-10.14, 8.469, -12.9], [-5.621, 4.219, -12.694], [-5.99, 9.976, -12.668], [2.42, 4.207, -12.658], [-1.942, 5.985, -12.301], [-8.328, 10.063, -11.663], [0.244, 5.739, -11.526], [-7.78, 5.585, -11.526], [-0.008, 2.392, -11.495], [-4.141, 6.139, -11.479], [-6.052, 10.024, -10.156], [1.936, 2.043, -9.967], [-1.956, 5.989, -9.965], [-1.929, 2.049, -9.94], [-6.008, 6.013, -9.873], [-10.045, 7.995, -8.631], [-6.061, 8.096, -8.575], [2.057, 4.034, -8.525], [-1.966, 7.984, -8.52], [-2.028, 4.031, -8.509], [-8.06, 8.033, -7.143], [-4.026, 8.039, -7.144], [-11.999, 8.019, -7.11], [0.017, 4.019, -7.116], [-4.008, 4.015, -7.063], [0.009, 2.008, -5.687], [-8.027, 6.027, -5.699], [-8.028, 10.026, -5.688], [0.003, 6.011, -5.669], [-4.019, 6.044, -5.68], [-6.02, 10.033, -4.257], [-2.007, 6.02, -4.257], [-6.02, 6.02, -4.257], [2.007, 2.007, -4.257], [-2.007, 2.007, -4.257], [-10.033, 8.027, -2.838], [-2.007, 8.027, -2.838], [-6.02, 8.027, -2.838], [2.007, 4.013, -2.838], [-2.007, 4.013, -2.838], [-4.013, 8.027, -1.419], [0.0, 4.013, -1.419], [-4.013, 4.013, -1.419], [-8.027, 8.027, -1.419], [4.013, 4.013, -1.419], [-8.027, 6.02, 0.0], [0.0, 6.02, 0.0], [-4.013, 6.02, 0.0], [-8.027, 10.033, 0.0], [0.0, 2.007, 0.0], [-2.007, 6.02, 1.419], [2.007, 2.007, 1.419], [-2.007, 2.007, 1.419], [-6.02, 6.02, 1.419], [-6.02, 10.033, 1.419], [-2.007, 8.027, 2.838], [2.007, 4.013, 2.838], [-2.007, 4.013, 2.838], [-6.02, 8.027, 2.838], [-10.033, 8.027, 2.838], [0.0, 4.013, 4.257], [-8.027, 8.027, 4.257], [4.013, 4.013, 4.257], [-4.013, 4.013, 4.257], [-4.013, 8.027, 4.257], [0.023, 6.024, 5.691], [-8.021, 10.024, 5.699], [-0.019, 2.011, 5.665], [-4.026, 6.016, 5.695], [-8.042, 6.023, 5.685], [1.969, 1.997, 7.084], [-1.994, 5.958, 7.099], [-6.05, 6.084, 7.124], [-1.982, 2.039, 7.143], [-6.01, 9.984, 7.151], [-2.044, 8.017, 8.416], [2.071, 4.009, 8.499], [-10.128, 8.011, 8.508], [-1.893, 4.015, 8.648], [-6.057, 8.026, 8.694], [-4.14, 4.084, 9.907], [-8.054, 11.785, 10.051], [-8.312, 8.305, 10.103], [-3.79, 7.975, 10.176], [0.327, 4.059, 10.213], [-2.009, 4.098, 11.189], [-6.068, 7.991, 11.22], [1.612, 1.917, 11.225], [-6.014, 5.513, 11.435], [-1.853, 1.631, 11.464], [-1.902, 6.576, 11.473], [-5.884, 10.449, 11.499], [-8.159, 10.066, 11.75], [-4.123, 6.647, 12.246], [-4.194, 4.066, 12.228], [-0.051, 5.457, 12.253], [-0.005, 0.505, 12.248], [-4.136, 9.11, 12.343], [-8.155, 7.634, 12.375], [-0.095, 3.036, 12.372], [-2.317, 5.337, 13.426], [-6.367, 8.976, 13.457], [-2.327, 2.906, 13.431], [-2.312, 7.94, 13.467], [1.777, 4.345, 13.466], [-6.316, 6.507, 13.499], [1.808, 1.862, 13.502], [-10.337, 7.44, 13.555], [-0.442, 6.742, 14.501], [-4.449, 5.257, 14.516], [-8.438, 11.246, 14.54], [-0.406, 1.71, 14.53], [-4.463, 7.785, 14.548], [-0.422, 4.229, 14.544], [-8.444, 8.739, 14.589], [-8.459, 6.254, 14.582], [-2.604, 6.594, 15.578], [1.416, 5.592, 15.584], [-2.601, 4.082, 15.588], [1.423, 3.084, 15.614], [-6.611, 5.102, 15.613], [-6.607, 10.116, 15.656], [-6.603, 7.618, 15.652], [-10.622, 8.616, 15.662], [3.231, 4.428, 16.708], [-0.779, 2.92, 16.697], [-0.78, 5.432, 16.689], [-4.79, 3.922, 16.682], [-4.781, 6.432, 16.702], [-4.782, 8.944, 16.731], [-8.799, 7.444, 16.745], [-8.804, 9.956, 16.738], [-6.959, 8.802, 17.813], [-6.966, 11.314, 17.816], [1.059, 1.781, 17.805], [1.063, 4.28, 17.78], [-2.947, 2.765, 17.766], [-2.943, 5.27, 17.768], [-2.937, 7.776, 17.774], [-6.951, 6.279, 17.793], [-9.134, 8.64, 18.88], [2.904, 3.121, 18.876], [-1.107, 1.609, 18.86], [-1.102, 4.114, 18.85], [-1.099, 6.619, 18.846], [-5.11, 5.112, 18.846], [-5.111, 7.625, 18.858], [-9.128, 6.127, 18.872], [-11.33, 8.481, 19.973], [0.709, 2.962, 19.968], [0.712, 5.464, 19.956], [-3.296, 3.955, 19.95], [-3.294, 6.461, 19.947], [-7.306, 4.956, 19.949], [-7.308, 7.468, 19.959], [-7.314, 9.982, 19.969], [-5.464, 8.814, 21.027], [-9.479, 7.311, 21.033], [-9.487, 9.827, 21.046], [2.55, 4.305, 21.038], [-1.46, 2.794, 21.024], [-1.456, 5.304, 21.024], [-5.467, 3.795, 21.019], [-5.464, 6.302, 21.018], [-7.632, 8.662, 22.107], [-7.636, 11.17, 22.109], [0.382, 1.642, 22.117], [0.383, 4.151, 22.121], [-3.633, 2.642, 22.112], [-3.627, 5.155, 22.104], [-3.62, 7.663, 22.102], [-7.63, 6.153, 22.101]]}, "structure_relaxed_in_r2scan": {"lattice_angstrom": [[4.013, 4.013, 0.0], [-12.04, 8.027, 0.0], [-0.343, 2.368, 40.277]], "species": ["Ni", "Ni", "Ni", "Ni", "Ni", "Ni", "Ni", "Ni", "V", "V", "V", "V", "V", "V", "V", "V", "Ni", "Ni", "Ni", "Ni", "Ni", "Ni", "Ni", "Ni", "Ni", "Ni", "Ni", "Ni", "Ni", "Ni", "Ni", "Ni", "Ge", "Ge", "Ge", "Ge", "V", "Ge", "Ni", "Ge", "Ge", "Ge", "Ge", "Ge", "Ge", "Ge", "Ge", "Ge", "Ge", "Ge", "Ge", "Ge", "Ge", "Ge", "Ge", "Ge", "Ge", "Ge", "Ge", "Ge", "Ge", "Ge", "Ge", "Ge", "Ge", "Ge", "Ge", "Ge", "Ge", "Ge", "Ge", "Ge", "Ge", "Ge", "Ge", "Ge", "Ge", "Ge", "Ge", "Ge", "Ge", "Ge", "Ge", "Ge", "Ge", "Ge", "Ge", "Ge", "Ge", "Ge", "Ge", "Ge", "Ge", "Ge", "Ge", "Ge", "Ge", "Ge", "Ge", "Ge", "Ge", "Ge", "Ge", "Ge", "Ge", "Ge", "Ge", "Ge", "Ge", "Ge", "Ge", "Ge", "Ge", "Ge", "Ge", "Ge", "Ge", "Ge", "Ge", "V", "V", "Ge", "Ge", "Ge", "Ge", "Ge", "Ni", "Ni", "Ni", "Ni", "Ni", "Ni", "Ni", "Ni", "Ni", "Ni", "Ni", "Ni", "Ni", "Ni", "Ni", "Ni", "V", "V", "V", "V", "V", "V", "V", "V", "Ni", "Ni", "Ni", "Ni", "Ni", "Ni", "Ni", "Ni", "Ni", "Ni", "Ni", "Ni", "Ni", "Ni", "Ni", "Ni", "V", "V", "V", "V", "V", "V", "V", "V", "Ni", "Ni", "Ni", "Ni", "Ni", "Ni", "Ni", "Ni", "Ni", "Ni", "Ni", "Ni", "Ni", "Ni", "Ni", "Ni", "V", "V", "V", "V", "V", "V", "V", "V", "Ni", "Ni", "Ni", "Ni", "Ni", "Ni", "Ni", "Ni"], "cartesian_positions_angstrom": [[-1.447, 1.586, -17.059], [-5.441, 5.117, -17.043], [-5.45, 10.13, -17.032], [2.566, 3.104, -17.021], [-1.436, 6.62, -17.043], [-5.44, 7.629, -17.034], [-9.476, 8.626, -17.009], [-1.446, 4.112, -17.028], [-7.612, 9.968, -15.966], [-7.587, 7.476, -15.962], [0.4, 0.453, -15.944], [-3.591, 3.992, -15.973], [-3.576, 8.99, -15.96], [0.403, 5.502, -15.973], [0.406, 2.955, -15.941], [-3.561, 6.462, -15.929], [-1.711, 2.754, -14.951], [2.211, 4.308, -14.916], [-5.68, 6.3, -14.901], [-1.73, 7.805, -14.918], [-9.726, 7.264, -14.887], [-9.805, 9.856, -14.883], [-5.693, 8.828, -14.866], [-1.661, 5.292, -14.835], [-7.938, 11.121, -13.791], [-7.884, 6.164, -13.734], [-3.859, 5.237, -13.689], [-7.973, 8.717, -13.716], [0.068, 6.626, -13.691], [0.022, 1.617, -13.665], [0.153, 4.085, -13.221], [-3.848, 7.71, -13.297], [-2.151, 3.766, -12.967], [-6.179, 7.49, -12.912], [-10.181, 8.456, -12.883], [-5.625, 4.237, -12.686], [-6.03, 9.987, -12.657], [2.421, 4.25, -12.639], [-1.918, 5.981, -12.29], [-8.343, 10.052, -11.674], [0.237, 5.706, -11.477], [-7.804, 5.446, -11.509], [-0.013, 2.415, -11.461], [-4.096, 6.24, -11.439], [-6.06, 10.038, -10.134], [1.942, 2.044, -9.944], [-1.936, 5.99, -9.933], [-1.94, 2.063, -9.902], [-6.013, 6.015, -9.89], [-10.039, 7.997, -8.6], [-6.06, 8.098, -8.566], [2.055, 4.037, -8.504], [-1.952, 7.997, -8.511], [-2.041, 4.037, -8.473], [-8.052, 8.035, -7.123], [-4.021, 8.038, -7.145], [-12.002, 8.023, -7.094], [0.015, 4.022, -7.109], [-4.016, 4.026, -7.035], [0.012, 2.013, -5.683], [-8.025, 6.023, -5.697], [-8.029, 10.029, -5.68], [0.003, 6.013, -5.664], [-4.021, 6.052, -5.673], [-6.02, 10.033, -4.257], [-2.007, 6.02, -4.257], [-6.02, 6.02, -4.257], [2.007, 2.007, -4.257], [-2.007, 2.007, -4.257], [-10.033, 8.027, -2.838], [-2.007, 8.027, -2.838], [-6.02, 8.027, -2.838], [2.007, 4.013, -2.838], [-2.007, 4.013, -2.838], [-4.013, 8.027, -1.419], [0.0, 4.013, -1.419], [-4.013, 4.013, -1.419], [-8.027, 8.027, -1.419], [4.013, 4.013, -1.419], [-8.027, 6.02, 0.0], [0.0, 6.02, 0.0], [-4.013, 6.02, 0.0], [-8.027, 10.033, 0.0], [0.0, 2.007, 0.0], [-2.007, 6.02, 1.419], [2.007, 2.007, 1.419], [-2.007, 2.007, 1.419], [-6.02, 6.02, 1.419], [-6.02, 10.033, 1.419], [-2.007, 8.027, 2.838], [2.007, 4.013, 2.838], [-2.007, 4.013, 2.838], [-6.02, 8.027, 2.838], [-10.033, 8.027, 2.838], [0.0, 4.013, 4.257], [-8.027, 8.027, 4.257], [4.013, 4.013, 4.257], [-4.013, 4.013, 4.257], [-4.013, 8.027, 4.257], [0.016, 6.027, 5.68], [-8.031, 10.025, 5.691], [-0.022, 2.01, 5.656], [-4.032, 6.013, 5.683], [-8.044, 6.015, 5.664], [1.962, 1.996, 7.072], [-2.003, 5.949, 7.079], [-6.057, 6.082, 7.104], [-1.994, 2.041, 7.123], [-6.012, 9.97, 7.119], [-2.079, 8.01, 8.398], [2.048, 4.013, 8.487], [-10.13, 7.993, 8.472], [-1.885, 4.012, 8.629], [-6.089, 8.018, 8.666], [-4.168, 4.039, 9.895], [-8.058, 11.776, 10.018], [-8.331, 8.326, 10.086], [-3.797, 7.963, 10.19], [0.316, 4.083, 10.22], [-2.013, 4.112, 11.165], [-6.061, 7.981, 11.194], [1.589, 1.885, 11.196], [-5.993, 5.514, 11.409], [-1.836, 1.662, 11.455], [-1.91, 6.583, 11.476], [-5.894, 10.438, 11.506], [-8.181, 10.08, 11.697], [-4.123, 6.68, 12.268], [-4.197, 4.078, 12.196], [-0.05, 5.459, 12.239], [-0.014, 0.511, 12.237], [-4.133, 9.118, 12.324], [-8.17, 7.644, 12.343], [-0.09, 3.055, 12.357], [-2.32, 5.337, 13.425], [-6.377, 8.992, 13.447], [-2.343, 2.92, 13.415], [-2.316, 7.949, 13.472], [1.77, 4.35, 13.46], [-6.329, 6.525, 13.475], [1.803, 1.876, 13.479], [-10.35, 7.449, 13.544], [-0.442, 6.746, 14.493], [-4.46, 5.269, 14.498], [-8.446, 11.262, 14.532], [-0.414, 1.725, 14.506], [-4.466, 7.803, 14.535], [-0.414, 4.239, 14.533], [-8.457, 8.734, 14.585], [-8.459, 6.258, 14.572], [-2.591, 6.599, 15.57], [1.435, 5.606, 15.57], [-2.59, 4.092, 15.576], [1.434, 3.091, 15.595], [-6.599, 5.119, 15.603], [-6.6, 10.129, 15.643], [-6.598, 7.629, 15.641], [-10.617, 8.636, 15.646], [3.227, 4.424, 16.714], [-0.78, 2.923, 16.702], [-0.78, 5.429, 16.695], [-4.79, 3.921, 16.683], [-4.783, 6.431, 16.705], [-4.786, 8.945, 16.739], [-8.805, 7.446, 16.751], [-8.805, 9.954, 16.748], [-6.952, 8.81, 17.819], [-6.957, 11.324, 17.822], [1.068, 1.781, 17.808], [1.069, 4.274, 17.785], [-2.936, 2.766, 17.77], [-2.938, 5.268, 17.765], [-2.928, 7.776, 17.78], [-6.945, 6.28, 17.793], [-9.117, 8.65, 18.893], [2.922, 3.13, 18.887], [-1.091, 1.615, 18.865], [-1.085, 4.12, 18.853], [-1.08, 6.629, 18.849], [-5.094, 5.115, 18.85], [-5.094, 7.63, 18.861], [-9.115, 6.134, 18.88], [-11.323, 8.478, 19.998], [0.718, 2.956, 19.988], [0.718, 5.453, 19.971], [-3.29, 3.946, 19.965], [-3.286, 6.452, 19.962], [-7.302, 4.949, 19.966], [-7.304, 7.461, 19.974], [-7.31, 9.976, 19.994], [-5.452, 8.802, 21.046], [-9.462, 7.304, 21.065], [-9.473, 9.828, 21.077], [2.572, 4.308, 21.065], [-1.438, 2.794, 21.051], [-1.44, 5.298, 21.047], [-5.448, 3.791, 21.038], [-5.448, 6.299, 21.043], [-7.603, 8.658, 22.132], [-7.61, 11.174, 22.136], [0.41, 1.638, 22.144], [0.415, 4.152, 22.142], [-3.601, 2.636, 22.122], [-3.594, 5.15, 22.119], [-3.587, 7.671, 22.117], [-7.605, 6.156, 22.121]]}}], "notes_on_the_results": {"notes": ["at hole barriers under 0.02 eV the Fermi level is inside r²SCAN's own valence band, whose holes may hold the barrier up", "in 2 of its 4 cells the two crystals have mixed, so the interface isn't abrupt: the barrier there is that of the mixed layer found, and not of the contact's own crystal and face, and the interface energy includes the heat of that reaction, as far as this thin cell and short search let it go", "the search could add or remove atoms at the chemical potentials given, as if from a reservoir, and the interface energy includes what that gained; had the two crystals been their only source, with pure elements left over, the same cells would give 0.90 J/m², or less if those elements reacted in turn"]}, "run_times": ["structure search with the learned potential PET-MAD, 8 runs (146 to 239 atoms): 550 to 1,253 s each on 16 vCPUs (AMD EPYC, Intel Xeon).", "r²SCAN relaxation in our DFT code, 4 runs (206 to 220 atoms): 253 to 335 s each on 60 vCPUs (AMD EPYC).", "r²SCAN single point in our DFT code (217 atoms): 724 s on 60 vCPUs (AMD EPYC).", "r²SCAN single point in our DFT code, 3 runs (206 to 220 atoms): 179 to 203 s each on 60 vCPUs (AMD EPYC)."]}